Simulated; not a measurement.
{"formula": "La3FeC4", "space_group": "C2/m", "property": "altermagnetism and spin splitting", "method": {"name": "r²SCAN", "program": "dft", "known_error": "Its classing of a given order agreed with a second analysis for all 137 antiferromagnets in our tests, so it is as sure as the calculated order and structure."}, "notes": ["The remaining notes are on the crystal's structure and ground state.", "r²SCAN puts the magnetic metals Cr, Fe and Co too low in energy beside many of their compounds, so one that has been made can seem unstable, most of all where that element is among its competing phases.", "r²SCAN can give a metal moments that are too large, or that the real one lacks, and can choose the wrong order."], "caution": "The crystal's structure or ground state is in some doubt; see the notes after the results.", "values": {"is_altermagnet": false, "largest_spin_moment_within_a_sphere_μB": 1.17}, "structure": {"cell": {"a": 16.43, "b": 3.782, "c": 4.512, "beta": 99.37}, "sites": [["La", "2a", 0, 0, 0], ["La", "4i", 0.1739, 0, 0.7123], ["Fe", "2d", 0, 0.5, 0.5], ["C", "4i", 0.3352, 0, 0.7759], ["C", "4i", 0.4047, 0, 0.6584]], "relaxed_in": "r²SCAN", "starting_structure": "a calculated one from the Alexandria database"}, "ground_state": {"method": "r²SCAN", "program": "dft", "energy_above_hull_meV_per_atom": 38, "magnetic_order": "antiferromagnetic", "kind_of_order_is_decided_in_this_method": false}, "notes_on_the_results": {"notes": ["In the calculated order, spins are parallel out to 3.78 Å, and opposed in all of the Fe–Fe pairs at 4.51 Å and in all at 5.89 Å. The real crystal's pattern can be another.", "It isn't an altermagnet, since a translation takes one spin's atoms to the other's, which makes the two spins' bands the same at every k-point. None of the orders that were searched is one.", "The remaining notes are on the crystal's structure and ground state.", "The magnetic order is undecided, since the lowest states are too close to rank with confidence."]}}